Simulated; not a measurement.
{"material": "amorphous SiO₂/largely crystalline HfO₂ with an oxide layer of 75% Sm and 25% Zr", "family": "dipole layers between amorphous silica and largely crystalline hafnia", "design": {"dopant": "Zr", "codopant": "Sm", "share": 75}, "added_cations_1e14_per_cm2": {"Sm": 5.44, "Zr": 1.81}, "method": "Learned potentials made this structure. NEP89 quenched the two films, and PET-MAD relaxed them, and then, with every mass set to 25 u, melted the middle of the stack at 5000 K, held it at 3200 K for 4.5 ps, cooled it to 1400 K in 9 ps and then to 100 K, and relaxed it. r²SCAN in our DFT code at 500 eV (PAW, Γ point, dipole correction) then relaxed it for up to 12 steps, towards 0.12 eV/Å. Atoms tagged 0 stayed where the potentials put them, and those tagged 2 moved as one body. The undoped stacks' and crystalline oxides' values were calculated beforehand in our DFT code, with the same PAW files. A threshold shift is the vacuum step of a blank, which is the same stack with a layer of HfO₂, less this stack's. The learned potential is poor for open 4f shells, so it melted Y in place of Sm, and only the DFT relaxation tells the two apart. There Sm is trivalent, with its 4f electrons held in the core, so their levels are left out of the gap.", "check_against_measurements": "This method missed its check: for six elements, differences between mean shifts were 0.32 V off, where 0.25 was allowed and predicting no change gives 0.44. That supports a large change's direction, and not its size. The other quantities are unchecked. No measured shift was compared for Sm. No measured shift was compared for Zr.", "limits": "There is no silicon channel, gate metal or fixed charge, and the layer was put at the interface by hand. The potentials have no explicit long-range electrostatics. PET-MAD's energies favour large dipoles more than r²SCAN's do, so it probably exaggerates differences between layers. The slab's free faces can set its gap. The melt's height is fixed by an assumed volume for each oxide, which the added thickness mostly repeats.", "note": "This is one small glass. Its step scatters from glass to glass by 0.6 to 1.2 V, depending on the layer, so only the mean of many is a prediction. A state's shares are as our DFT code divides it among the atoms, and another division would give other shares.", "caution": "Some of these results are doubtful; see the notes after them.", "zero_of_the_shifts": "The blank only adds HfO₂ to HfO₂, which should shift nothing, yet its vacuum step lies 0.26 ± 0.05 V from that of the stack with no layer, for an unknown cause. So the zero of these shifts is unsure by about that much, and those from the blank were mostly more negative than the measured ones.", "threshold_shift_of_all_cells_V": {"mean": -0.406, "standard_error": 0.067, "cells": 128, "mean_from_the_stack_with_no_layer": -0.142}, "r2SCAN": {"vacuum_step_hafnia_less_silica_eV": -1.232, "slab_gap_eV": 4.451, "highest_filled_state_shares": {"O": 0.95, "Si": 0.0, "Hf": 0.04, "Sm": 0.0, "Zr": 0.0}, "lowest_empty_state_shares": {"O": 0.4, "Si": 0.01, "Hf": 0.53, "Sm": 0.03, "Zr": 0.03}, "threshold_shift_V": -0.058, "largest_force_left_eV_per_angstrom": 0.178, "dopants": {"Sm": {"effective_coordination_number": 5.36, "oxygen_bond_angstrom": 2.318, "share_of_its_oxygens_on_Si": 0.4, "share_of_its_oxygens_on_Hf": 0.67}, "Zr": {"effective_coordination_number": 4.9, "oxygen_bond_angstrom": 2.054, "share_of_its_oxygens_on_Si": 0.5, "share_of_its_oxygens_on_Hf": 0.4}}, "Si_O_Si_bridges": 40, "oxygens_on_one_Si": 16, "O_O_bonds": 0}, "structure_from_the_learned_potentials": {"cell_angstrom": [10.5, 10.5, 30.0], "elements": "O Si O Si O O O Si Si Si Si O O O O O O O Si O O O O O O O O Si Si O O O Si Si Si Si O O O O O Si O Si Si O O Si O O O Si Si Si O O Si O O O O O O O O O O Si Si O O Si O O O Hf Hf O O O O Hf Hf O O Hf O O O Hf Hf O Hf O O O O O O Hf Hf Hf O Hf Hf O O O O O O O O O Hf Hf Hf O O O O Hf Hf O O O Hf O O Hf O Hf Hf O Hf O O O O Hf O O O O Sm Sm O O Zr Zr O Sm Sm O O O O O O Sm O O O O Sm", "tags": "000111001000100001110011001000101100001100001110000111111100111110111110122111221122221221111121112222111211111111122221222222111121212122122222111111111111111111111", "positions_angstrom": [[5.39, 8.342, 6.126], [2.246, 3.444, 6.21], [2.34, 6.485, 8.194], [9.67, 9.607, 12.467], [9.002, 5.324, 10.89], [4.317, 6.088, 11.891], [1.194, 2.421, 5.493], [0.856, 8.887, 6.709], [7.8, 4.414, 10.368], [4.861, 2.137, 6.825], [2.404, 6.354, 6.565], [0.125, 1.775, 7.818], [9.522, 9.718, 10.846], [1.341, 10.381, 6.271], [5.27, 7.155, 8.442], [6.27, 3.005, 6.837], [5.158, 4.375, 8.685], [3.342, 3.298, 10.545], [2.378, 2.141, 11.272], [6.541, 5.004, 11.224], [3.773, 2.955, 5.918], [7.704, 4.504, 8.721], [8.3, 10.095, 13.288], [4.442, 5.502, 15.637], [3.962, 6.274, 6.196], [1.108, 8.76, 8.306], [2.542, 7.762, 10.483], [6.443, 4.4, 7.69], [5.823, 9.786, 6.74], [7.312, 9.922, 6.151], [6.745, 1.596, 12.7], [1.628, 7.661, 5.97], [5.754, 5.599, 12.508], [6.972, 1.792, 11.118], [0.986, 2.712, 8.798], [5.941, 8.342, 9.298], [6.418, 5.698, 6.698], [5.719, 9.681, 8.369], [0.41, 0.034, 12.98], [8.801, 0.578, 19.902], [4.353, 1.982, 8.376], [0.433, 1.247, 6.314], [5.031, 0.62, 6.266], [8.786, 10.09, 6.704], [10.258, 2.237, 17.148], [5.131, 8.347, 10.695], [3.621, 8.334, 12.829], [1.553, 7.498, 9.208], [9.752, 8.802, 6.441], [9.444, 0.815, 5.852], [1.853, 4.984, 5.875], [5.142, 4.102, 15.288], [0.051, 5.25, 10.454], [3.883, 7.601, 11.417], [1.552, 2.788, 12.472], [3.071, 0.75, 11.779], [7.74, 1.111, 13.898], [5.673, 2.433, 10.489], [0.121, 3.906, 9.445], [8.699, 10.322, 8.319], [7.526, 8.367, 9.652], [8.131, 2.878, 10.798], [6.774, 0.539, 15.071], [0.269, 6.646, 9.643], [1.467, 1.732, 9.975], [2.088, 3.343, 7.809], [0.863, 5.484, 11.855], [8.3, 9.814, 9.791], [4.575, 3.087, 9.532], [4.425, 2.687, 15.496], [7.268, 0.361, 10.455], [5.295, 6.881, 6.84], [1.506, 8.44, 14.428], [7.731, 0.548, 24.503], [7.403, 9.298, 22.69], [2.1, 7.716, 19.093], [7.411, 0.504, 18.124], [0.85, 7.528, 20.822], [10.172, 0.553, 24.452], [4.875, 9.304, 22.494], [8.937, 2.117, 14.12], [7.489, 4.081, 18.052], [1.041, 4.048, 22.979], [2.48, 4.047, 24.505], [4.922, 7.552, 24.452], [8.877, 5.798, 24.079], [8.91, 4.116, 19.71], [7.731, 4.048, 24.507], [2.154, 2.298, 22.691], [5.236, 2.249, 20.346], [8.217, 7.886, 17.648], [0.82, 5.95, 18.608], [5.364, 5.908, 20.308], [6.06, 0.543, 20.845], [2.481, 0.547, 24.505], [7.11, 7.654, 15.942], [4.424, 9.419, 15.098], [0.755, 0.628, 20.838], [7.403, 2.299, 22.692], [3.626, 5.797, 24.08], [3.627, 9.296, 24.079], [6.291, 4.049, 22.98], [6.573, 4.064, 16.158], [10.173, 5.758, 20.25], [9.87, 9.367, 20.321], [2.153, 9.298, 22.69], [8.674, 2.271, 17.524], [6.263, 7.5, 20.92], [9.651, 5.665, 14.577], [0.674, 4.019, 20.868], [6.552, 2.444, 18.849], [5.897, 4.053, 20.911], [8.774, 9.78, 17.21], [5.474, 0.429, 17.584], [9.962, 2.393, 20.362], [1.04, 0.548, 22.979], [8.877, 2.298, 24.08], [10.172, 4.053, 24.449], [10.126, 2.305, 22.495], [6.938, 9.093, 18.761], [7.732, 7.548, 24.504], [1.041, 7.548, 22.977], [8.876, 9.298, 24.079], [2.481, 7.546, 24.503], [10.125, 9.307, 22.493], [10.125, 5.807, 22.493], [2.131, 0.626, 19.16], [3.792, 6.836, 19.626], [9.073, 7.551, 19.63], [4.216, 0.733, 16.06], [2.153, 5.797, 22.69], [0.192, 5.673, 16.552], [6.291, 7.548, 22.979], [0.525, 2.069, 18.625], [6.29, 0.547, 22.978], [3.433, 1.979, 19.72], [7.404, 5.797, 22.693], [10.172, 7.553, 24.45], [0.667, 9.414, 18.807], [3.626, 2.297, 24.081], [4.876, 2.304, 22.496], [4.921, 4.052, 24.452], [4.922, 0.55, 24.451], [4.875, 5.807, 22.495], [6.437, 8.94, 14.341], [5.204, 9.2, 20.103], [6.49, 6.839, 13.297], [2.486, 0.826, 14.678], [0.517, 6.61, 13.493], [2.445, 10.027, 13.259], [6.444, 5.634, 18.696], [3.322, 7.329, 15.338], [7.564, 5.716, 15.021], [0.257, 3.582, 16.383], [0.133, 1.038, 16.167], [10.036, 7.597, 16.679], [5.756, 4.438, 13.714], [2.341, 7.938, 17.154], [2.632, 0.395, 17.269], [0.685, 9.439, 16.437], [8.669, 5.515, 17.136], [9.822, 8.05, 12.819], [3.085, 9.446, 19.725], [1.614, 5.909, 15.125], [0.597, 2.186, 14.239]]}, "structure_after_r2SCAN": {"cell_angstrom": [10.5, 10.5, 30.0], "elements": "O Si O Si O O O Si Si Si Si O O O O O O O Si O O O O O O O O Si Si O O O Si Si Si Si O O O O O Si O Si Si O O Si O O O Si Si Si O O Si O O O O O O O O O O Si Si O O Si O O O Hf Hf O O O O Hf Hf O O Hf O O O Hf Hf O Hf O O O O O O Hf Hf Hf O Hf Hf O O O O O O O O O Hf Hf Hf O O O O Hf Hf O O O Hf O O Hf O Hf Hf O Hf O O O O Hf O O O O Sm Sm O O Zr Zr O Sm Sm O O O O O O Sm O O O O Sm", "tags": "000111001000100001110011001000101100001100001110000111111100111110111110122111221122221221111121112222111211111111122221222222111121212122122222111111111111111111111", "positions_angstrom": [[5.39, 8.342, 6.126], [2.246, 3.444, 6.21], [2.34, 6.485, 8.194], [9.605, 9.623, 12.48], [9.001, 5.261, 10.904], [4.163, 6.058, 11.652], [1.194, 2.421, 5.493], [0.856, 8.887, 6.709], [7.792, 4.367, 10.354], [4.861, 2.137, 6.825], [2.404, 6.354, 6.565], [0.125, 1.775, 7.818], [9.482, 9.722, 10.855], [1.341, 10.381, 6.271], [5.27, 7.155, 8.442], [6.27, 3.005, 6.837], [5.158, 4.375, 8.685], [3.327, 3.349, 10.475], [2.417, 2.159, 11.192], [6.468, 4.988, 11.049], [3.773, 2.955, 5.918], [7.704, 4.504, 8.721], [8.27, 10.191, 13.32], [4.349, 5.415, 15.449], [3.962, 6.274, 6.196], [1.108, 8.76, 8.306], [2.49, 7.861, 10.497], [6.443, 4.4, 7.69], [5.823, 9.786, 6.74], [7.312, 9.922, 6.151], [6.559, 1.425, 12.748], [1.628, 7.661, 5.97], [5.582, 5.54, 12.267], [6.878, 1.739, 11.177], [0.986, 2.712, 8.798], [5.941, 8.342, 9.298], [6.418, 5.698, 6.698], [5.719, 9.681, 8.369], [0.368, 0.013, 12.946], [8.504, 0.606, 19.448], [4.353, 1.982, 8.376], [0.433, 1.247, 6.314], [5.031, 0.62, 6.266], [8.786, 10.09, 6.704], [10.056, 2.294, 16.917], [5.123, 8.39, 10.671], [3.828, 8.377, 12.784], [1.553, 7.498, 9.208], [9.752, 8.802, 6.441], [9.444, 0.815, 5.852], [1.853, 4.984, 5.875], [5.035, 4.05, 15.024], [0.043, 5.258, 10.409], [3.863, 7.632, 11.353], [1.57, 2.875, 12.313], [3.13, 0.789, 11.718], [7.664, 1.17, 13.953], [5.606, 2.397, 10.521], [0.121, 3.906, 9.445], [8.699, 10.322, 8.319], [7.522, 8.359, 9.652], [8.043, 2.842, 10.89], [6.848, 0.632, 15.264], [0.236, 6.656, 9.593], [1.5, 1.699, 9.924], [2.088, 3.343, 7.809], [0.917, 5.526, 11.75], [8.28, 9.817, 9.785], [4.577, 3.091, 9.514], [4.284, 2.669, 15.288], [7.226, 0.336, 10.472], [5.295, 6.881, 6.84], [1.535, 8.371, 14.061], [7.399, 0.534, 24.113], [7.071, 9.284, 22.3], [1.811, 7.768, 18.835], [7.17, 0.522, 17.463], [0.523, 7.509, 20.48], [9.84, 0.539, 24.062], [4.542, 9.291, 22.104], [8.718, 2.327, 13.965], [7.235, 4.119, 17.743], [0.708, 4.034, 22.589], [2.148, 4.033, 24.115], [4.589, 7.539, 24.062], [8.544, 5.785, 23.689], [8.572, 4.143, 19.408], [7.399, 4.034, 24.117], [1.821, 2.284, 22.301], [5.005, 2.235, 19.91], [8.049, 7.892, 17.198], [0.597, 5.98, 18.31], [5.066, 5.9, 19.923], [5.807, 0.563, 20.489], [2.149, 0.534, 24.115], [6.864, 7.716, 15.522], [4.22, 9.679, 14.817], [0.391, 0.608, 20.496], [7.071, 2.286, 22.302], [3.293, 5.784, 23.69], [3.294, 9.283, 23.688], [5.958, 4.036, 22.59], [6.501, 3.988, 15.789], [9.874, 5.761, 19.914], [9.509, 9.395, 19.911], [1.821, 9.284, 22.3], [8.478, 2.35, 17.25], [6.005, 7.468, 20.508], [9.671, 5.422, 14.269], [0.351, 4.013, 20.49], [6.259, 2.436, 18.352], [5.632, 4.034, 20.503], [8.692, 9.755, 16.814], [5.093, 0.318, 17.478], [9.586, 2.388, 20.009], [0.708, 0.535, 22.589], [8.545, 2.285, 23.69], [9.84, 4.04, 24.059], [9.794, 2.292, 22.105], [6.807, 9.124, 18.236], [7.399, 7.534, 24.114], [0.709, 7.535, 22.587], [8.544, 9.284, 23.689], [2.148, 7.533, 24.113], [9.793, 9.294, 22.103], [9.792, 5.793, 22.103], [1.829, 0.649, 18.949], [3.518, 6.869, 19.26], [8.806, 7.532, 19.198], [3.879, 0.809, 15.951], [1.821, 5.783, 22.3], [0.064, 5.696, 16.331], [5.958, 7.535, 22.589], [0.288, 2.088, 18.374], [5.958, 0.534, 22.588], [3.186, 2.002, 19.334], [7.071, 5.784, 22.303], [9.84, 7.54, 24.06], [0.375, 9.409, 18.48], [3.294, 2.284, 23.691], [4.543, 2.29, 22.106], [4.589, 4.039, 24.062], [4.59, 0.536, 24.061], [4.542, 5.793, 22.105], [6.168, 8.974, 13.818], [4.974, 9.232, 19.57], [6.316, 6.802, 12.989], [2.263, 0.91, 14.545], [0.454, 6.632, 13.352], [2.475, 10.076, 13.177], [6.085, 5.623, 18.27], [3.316, 7.321, 15.207], [7.533, 5.683, 14.654], [0.132, 3.641, 16.227], [-0.12, 1.144, 15.882], [9.829, 7.555, 16.105], [5.543, 4.367, 13.426], [2.134, 7.994, 16.907], [2.281, 0.404, 17.055], [0.479, 9.51, 16.048], [8.478, 5.57, 16.858], [9.605, 8.057, 12.857], [2.753, 9.473, 19.492], [1.55, 5.913, 14.968], [0.45, 2.461, 14.072]]}, "notes_on_the_results": {"known_limit": "Where our DFT code holds a lanthanide's 4f shell in the core, it uses pslibrary's PAW files with an added f projector. That projector was set by agreement with VASP, so a repeat in VASP isn't wholly independent. "}, "run_times": ["melt and quench of 2 cells with the learned potential PET-MAD, 64 runs (165 atoms): 2,221 to 6,675 s each on 4 vCPUs (AMD EPYC, Intel Xeon).", "r²SCAN relaxation in our DFT code, 128 runs (165 atoms): 161 to 1,222 s each on 16 vCPUs (AMD EPYC, Intel Xeon).", "HSE06 single point in our DFT code, 4 runs (165 atoms): 526 to 1,057 s each on 16 vCPUs (AMD EPYC, Intel Xeon)."]}